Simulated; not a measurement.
{"formula": "Bi2(SO4)3", "space_group": "C2/c", "property": "phonon spectrum", "method": {"name": "harmonic phonons by finite displacements in r²SCAN", "program": "The DFT code for the forces and phonopy 4.13 for the interpolation, with our own scripts for the force constants and sums", "known_error": "In our tests of r²SCAN on insulators without moments, the highest optical frequency at Γ, without any longitudinal shift, was typically 1.3% from the measured one (91 crystals) and the entropy at 298 K 1.2% (62), with nine in ten within about 6 and 4%, but one soft polar mode was 30% too low."}, "notes": ["The force constants are from frozen waves at 6 distinct wavevectors, on a superlattice that is at least 13 Å across.", "The LO–TO splitting is from Born charges and ε∞ found by perturbation theory with r²SCAN.", "The optical frequencies at Γ are without the shift of the longitudinal modes.", "The sums over the modes are given whether or not the crystal survives to each temperature, and leave out anharmonicity and thermal expansion.", "An instability between the calculated wavevectors could be missed, as could a weak one to a uniform strain.", "The Debye temperature is that of a Debye spectrum with the same mean frequency, and can lie far from the usual one, which rests on the sound waves.", "The dispersion's lines are in the reciprocal axes of the conventional cell, and run from Γ up to the wave that doubles the primitive cell. A point with * is interpolated, which is least sure for the lowest branches, and can make a real mode imaginary. At ζ = 0 the longitudinal modes have their shift for that direction. Only the lowest and the highest modes are listed, and … stands for the rest.", "Wavevectors q are in the reciprocal axes of the conventional cell.", "The vibrations are calculated without spin–orbit coupling, which can shift them with such heavy atoms.", "The remaining notes are on the crystal's structure and ground state.", "With spin–orbit coupling a gap in r²SCAN is usually too narrow, so it needn't be nearer the real one than the gap without."], "caution": "The crystal's structure or ground state is in some doubt; see the notes after the results.", "values": {"has_imaginary_modes": false, "highest_frequency_cm-1": 1255, "optical_frequencies_at_gamma_cm-1": [32, 44, 52, 56, 62, 62, 69, 74, 76, 86, 89, 101, 102, 103, 107, 109, 113, 123, 128, 134, 134, 135, 141, 145, 145, 150, 159, 165, 170, 171, 176, 188, 188, 192, 193, 196, 203, 206, 207, 211, 214, 228, 232, 232, 237, 406, 408, 411, 418, 422, 429, 454, 458, 467, 472, 483, 484, 569, 569, 583, 585, 590, 594, 594, 594, 596, 601, 605, 606, 627, 632, 638, 640, 643, 649, 978, 980, 984, 987, 988, 997, 997, 1002, 1011, 1035, 1044, 1047, 1059, 1076, 1080, 1097, 1102, 1107, 1142, 1145, 1153, 1167, 1200, 1201], "highest_longitudinal_frequency_at_gamma_cm-1": 1255, "frequencies_at_zone_boundary_cm-1": {"q = (1, 0, 0)": [27, 34, 34, 38, 47, 53, 60, 65, 70, 73, 77, 82, 83, 84, 93, 96, 102, 104, 112, 117, 122, 124, 128, 133, 139, 141, 156, 158, 160, 162, 165, 172, 173, 176, 178, 179, 195, 200, 202, 204, 207, 211, 224, 226, 228, 229, 230, 271, 405, 406, 415, 419, 422, 428, 455, 461, 463, 466, 487, 490, 569, 569, 586, 587, 590, 592, 594, 596, 596, 603, 603, 606, 630, 633, 638, 646, 648, 648, 981, 981, 986, 988, 990, 990, 997, 1009, 1018, 1035, 1051, 1060, 1068, 1069, 1079, 1092, 1121, 1131, 1146, 1151, 1174, 1183, 1199, 1210], "q = (1/2, 1/2, 0)": [33, 44, 50, 52, 58, 61, 62, 69, 73, 78, 80, 82, 83, 91, 96, 104, 107, 107, 110, 116, 122, 127, 135, 140, 147, 148, 153, 154, 157, 159, 159, 164, 170, 176, 189, 196, 198, 204, 206, 208, 213, 218, 218, 221, 234, 240, 257, 272, 406, 411, 415, 415, 426, 426, 458, 459, 459, 467, 485, 486, 578, 579, 581, 583, 587, 592, 593, 595, 600, 602, 606, 606, 631, 632, 638, 639, 645, 645, 981, 981, 987, 987, 990, 990, 1001, 1005, 1023, 1024, 1044, 1047, 1059, 1070, 1078, 1094, 1104, 1106, 1136, 1142, 1192, 1201, 1241, 1246], "q = (0, 0, 1/2)": [39, 39, 43, 43, 48, 48, 59, 59, 68, 68, 85, 85, 96, 96, 99, 99, 102, 102, 108, 108, 117, 117, 135, 135, 144, 144, 152, 152, 156, 156, 165, 165, 172, 172, 193, 193, 196, 196, 196, 196, 211, 211, 222, 222, 235, 235, 243, 243, 408, 408, 413, 413, 426, 426, 459, 459, 462, 462, 489, 489, 569, 569, 585, 585, 592, 592, 594, 594, 600, 600, 606, 606, 633, 633, 642, 642, 646, 646, 978, 978, 988, 988, 992, 992, 1004, 1004, 1034, 1034, 1045, 1045, 1073, 1073, 1083, 1083, 1121, 1121, 1151, 1151, 1167, 1167, 1209, 1209], "q = (1, 0, 1/2)": [42, 42, 47, 47, 50, 50, 58, 58, 61, 61, 83, 83, 96, 96, 101, 101, 107, 107, 115, 115, 119, 119, 136, 136, 140, 140, 151, 151, 156, 156, 167, 167, 170, 170, 178, 178, 189, 189, 202, 202, 208, 208, 223, 223, 230, 230, 238, 238, 407, 407, 415, 415, 426, 426, 458, 458, 471, 471, 483, 483, 569, 569, 587, 587, 591, 591, 596, 596, 602, 602, 604, 604, 629, 629, 639, 639, 649, 649, 983, 983, 988, 988, 989, 989, 1005, 1005, 1023, 1023, 1059, 1059, 1078, 1078, 1100, 1100, 1109, 1109, 1142, 1142, 1161, 1161, 1208, 1208], "q = (1/2, 1/2, 1/2)": [46, 49, 50, 53, 58, 60, 63, 64, 80, 81, 82, 86, 88, 95, 96, 100, 107, 109, 118, 123, 123, 127, 128, 132, 139, 144, 150, 150, 153, 154, 158, 164, 175, 177, 190, 195, 198, 199, 200, 205, 212, 219, 221, 222, 246, 250, 250, 253, 408, 408, 417, 417, 424, 424, 458, 459, 462, 464, 484, 486, 578, 580, 580, 581, 590, 591, 594, 598, 598, 602, 605, 609, 630, 632, 640, 641, 645, 646, 980, 981, 986, 987, 989, 992, 1008, 1013, 1015, 1016, 1046, 1047, 1064, 1067, 1089, 1093, 1098, 1103, 1136, 1138, 1201, 1210, 1223, 1235]}, "dispersion_cm-1": {"(ζ, 0, 0)": {"ζ = 0": [0, 0, 0, 32, 46, 52, 56, 62, 62, 69, 75, 84, 86, 89, 101, 102, 103, "…", 1153, 1167, 1194, 1200, 1212], "ζ = 1/2*": [17, 24, 33, 38, 44, 52, 57, 59, 63, 72, 77, 82, 83, 86, 97, "…", 1152, 1169, 1193, 1197, 1211], "ζ = 1": [27, 34, 34, 38, 47, 53, 60, 65, 70, 73, 77, 82, 83, 84, 93, "…", 1151, 1174, 1183, 1199, 1210]}, "(0, ζ, 0)": {"ζ = 0": [0, 0, 0, 32, 44, 52, 56, 62, 62, 69, 74, 76, 86, 90, 101, 102, 103, "…", 1145, 1153, 1200, 1200, 1255], "ζ = 1/2*": [34, 44, 50, 52, 61, 63, 64, 66, 72, 72, 78, 84, 86, 91, 100, "…", 1142, 1192, 1200, 1243, 1244], "ζ = 1": [27, 34, 34, 38, 47, 53, 60, 65, 70, 73, 77, 82, 83, 84, 93, "…", 1151, 1174, 1183, 1199, 1210]}, "(0, 0, ζ)": {"ζ = 0": [0, 0, 0, 32, 46, 52, 56, 62, 62, 69, 75, 86, 89, 101, 101, 102, 103, "…", 1153, 1167, 1184, 1200, 1218], "ζ = 1/4*": [22, 25, 31, 36, 46, 56, 57, 61, 63, 71, 75, 84, 89, 99, 100, "…", 1154, 1166, 1178, 1203, 1215], "ζ = 1/2": [39, 39, 43, 43, 48, 48, 59, 59, 68, 68, 85, 85, 96, 96, 99, 99, 101, 101, 108, 108, 117, 117, 135, 135, 144, 144, 152, 152, 156, 156, "…", 1083, 1083, 1121, 1121, 1151, 1151, 1167, 1167, 1209, 1209]}}, "density_of_states": {"bin_width_cm-1": 100, "percent_of_modes": [15, 22, 10, 0, 12, 9, 9, 0, 0, 6, 9, 6, 2]}, "mean_frequency_cm-1": 477, "mean_frequency_by_element_cm-1": {"Bi": 89, "S": 671, "O": 493}, "debye_temperature_of_the_mean_frequency_K": 914, "widest_gap_cm-1": 323, "branch_groups": [{"branches": 48, "range_cm-1": [0, 281], "kinetic_energy_percent": {"O": 63, "Bi": 25, "S": 12}}, {"branches": 6, "range_cm-1": [405, 429], "kinetic_energy_percent": {"O": 99}}, {"branches": 4, "range_cm-1": [454, 472], "kinetic_energy_percent": {"O": 98}}, {"branches": 2, "range_cm-1": [483, 490], "kinetic_energy_percent": {"O": 96}}, {"branches": 12, "range_cm-1": [569, 609], "kinetic_energy_percent": {"O": 78, "S": 21}}, {"branches": 6, "range_cm-1": [627, 654], "kinetic_energy_percent": {"O": 76, "S": 24}}, {"branches": 24, "range_cm-1": [977, 1255], "kinetic_energy_percent": {"O": 67, "S": 33}}], "zero_point_energy_meV_per_atom": 88.6, "vibrational_free_energy_meV_per_atom": {"50 K": 88, "100 K": 86, "200 K": 74, "298 K": 56, "600 K": -31, "1000 K": -197}, "vibrational_entropy_J_per_K_mol_atoms": {"50 K": 2.6, "100 K": 7.1, "200 K": 14.7, "298 K": 20.6, "600 K": 34.0, "1000 K": 45.5}, "isochoric_heat_capacity_J_per_K_mol_atoms": {"50 K": 4.5, "100 K": 8.6, "200 K": 13.3, "298 K": 16.4, "600 K": 21.5, "1000 K": 23.5}, "isochoric_specific_heat_at_298_K_J_per_g_K": 0.396, "mean_on_site_force_constant_N_per_m": {"Bi": 155, "S": 1182, "O": 346}, "rms_displacement_along_one_axis_at_298_K_Å": {"Bi": 0.1, "S": 0.095, "O": 0.129}, "rms_displacement_along_one_axis_at_0_K_Å": {"Bi": 0.035, "S": 0.044, "O": 0.066}, "rms_displacement_by_axis_at_298_K_Å": {"Bi": {"a": 0.098, "b": 0.098, "c": 0.104}, "S": {"a": 0.092, "b": 0.094, "c": 0.099}, "O": {"a": 0.128, "b": 0.13, "c": 0.13}}}, "structure": {"cell": {"a": 17.425, "b": 6.807, "c": 8.354, "beta": 101.54}, "sites": [["Bi", "8f", 0.1498, 0.1051, 0.0526], ["S", "4e", 0, 0.9294, 0.25], ["S", "8f", 0.189, 0.4088, 0.6937], ["O", "8f", 0.0214, 0.1907, 0.8993], ["O", "8f", 0.0694, 0.0558, 0.2439], ["O", "8f", 0.1424, 0.409, 0.1659], ["O", "8f", 0.1516, 0.2544, 0.5847], ["O", "8f", 0.1982, 0.3521, 0.8697], ["O", "8f", 0.2286, 0.056, 0.3262]], "relaxed_in": "r²SCAN", "starting_structure": "a calculated one from the Materials Project"}, "ground_state": {"method": "r²SCAN", "program": "dft", "energy_above_hull_meV_per_atom": 0, "magnetic_order": "none"}, "notes_on_the_results": {"notes": ["The zone's boundary is listed only where a wave doubles the cell. The softest mode there has 67% of its kinetic energy on Bi and 23% on O, and moves the atoms mostly along b.", "The remaining notes are on the crystal's structure and ground state.", "Learned potentials relaxed some other structures of this formula and put them higher, and DFT didn't calculate them, so one may still be lower.", "Without spin–orbit coupling, a wide gap in r²SCAN of an oxide of Bi is typically within about 10% of the measured edge of absorption."]}, "run_times": {"this_property": ["r²SCAN single point, 233 runs: from 14 s (34 atoms, 48 k-points) to 3.3 min (68 atoms, 24 k-points) on 16 vCPUs, summing to 3.6 h.", "r²SCAN DFPT permittivity and Born charges with their ground state (34 atoms, 30 k-points, further k-points of its own for the field's response): 26 s on 16 vCPUs (AMD EPYC).", "phonopy, phonon spectrum and thermal properties from given force constants (34 atoms): 59 s on 4 vCPUs (Intel Xeon).", "phonopy, phonon density of states from given force constants (34 atoms): 18 s on 4 vCPUs (Intel Xeon).", "phonopy, phonon dispersion from given force constants (34 atoms): 3 s on 4 vCPUs (Intel Xeon).", "Together these used 59 vCPU-hours."]}}